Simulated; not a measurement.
{"formula": "Zr6Co2Al", "space_group": "Immm", "property": "magnetic ground state among collinear orders", "method": {"name": "r²SCAN", "program": "dft", "known_error": "On metals of V to Ni other than oxides and halides in our tests, it told rightly whether a magnet has a net moment or is an antiferromagnet in 82 of 96, made strong magnets' net moments 14% too large on average, and gave moments to 13 of 22 that have no magnetic order. Its competing phases and elements may have used any of our builds. Put on one zero, their energies agreed within 0.13 meV per atom in nine of ten, but about one magnetic run in fifty ended in another state."}, "notes": ["The moments are spins alone, and a site's is that within a sphere whose radius is about 0.4 of its atom's shortest bond.", "A label such as Zr1 counts that element's sites, in the structure's order.", "r²SCAN puts the magnetic metals Cr, Fe and Co too low in energy beside many of their compounds, so one that has been made can seem unstable, most of all where that element is among its competing phases.", "Plain r²SCAN's moments in the antiferromagnetic metals that we tested were about right where the measured ones are large, but 1 to 2 μB too high where those are about 2 μB or less. Plain r²SCAN also gives moments, small or large, to many metals that have no magnetic order."], "caution": "Some of these results are doubtful; see the notes after them.", "structure": {"cell": {"a": 8.547, "b": 8.606, "c": 9.635}, "sites": [["Zr", "8l", 0, 0.2983, 0.2334], ["Zr", "8m", 0.1961, 0, 0.1718], ["Zr", "8n", 0.2991, 0.3179, 0], ["Co", "4g", 0, 0.1568, 0], ["Co", "4i", 0, 0, 0.3686], ["Al", "2b", 0, 0.5, 0.5], ["Al", "2d", 0.5, 0, 0.5]], "relaxed_in": "r²SCAN", "starting_structure": "a calculated one from the Alexandria database"}, "values": {"magnetic_order": "antiferromagnetic", "kind_of_order_is_decided_in_this_method": false, "net_moment_μB_per_formula_unit": 0.0, "site_moments_μB": {"Zr1": [0.08, -0.08], "Co1": [0.58, -0.58]}, "list_of_orders": [{"order": "parallel spins (0.3 μB on Co)", "energy_meV_per_magnetic_atom": 0}, {"order": "spins opposed in none of the Co1–Co1 pairs at 2.71 Å, none at 5.90 Å and all at 6.63 Å (0.3 μB on Co)", "energy_meV_per_magnetic_atom": 2.5}, {"order": "the ground state's order (spins opposed in all of the Co1–Co1 pairs at 2.71 Å, all at 5.90 Å and all at 6.63 Å)", "energy_meV_per_magnetic_atom": 3.2}, {"order": "spins opposed in none of the Co1–Co1 pairs at 2.71 Å, all at 5.90 Å and half at 6.63 Å (0.2 μB on Co)", "energy_meV_per_magnetic_atom": 4.5}]}, "ground_state": {"method": "r²SCAN", "program": "dft", "energy_above_hull_meV_per_atom": 95}, "notes_on_the_results": {"notes": ["By their coarse meshes of k-points, the list's energies can be several meV off.", "The magnetic order is undecided, since the lowest states are too close to rank with confidence. One of them has a net moment of 0.7 μB per formula unit, and the values are for another. Spins are opposed in all of the Co1–Co1 pairs at 2.70 Å. The spins form alternating (011) layers, 2.0 to 4.4 Å apart. DFT often gives a metal weak moments that the real one lacks, so this one's may not be real.", "This is the lowest state found from nine collinear starts. The list's distances and energies, per magnetic atom, are from rougher runs with fewer k-points, on the structure relaxed from parallel spins. With the two compared states relaxed and with the full k-points, this state lies 2.1 meV per magnetic atom below parallel spins. The list leaves out the state without moments, which lies at +8.8. The atoms that count as magnetic here are half of the Co."]}}